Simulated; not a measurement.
{"formula": "Ag8Zn2Sn", "space_group": "P2/m", "property": "plasma frequency and Fermi velocity", "method": {"name": "r²SCAN", "program": "The DFT code and BoltzTraP2 26.3.1", "known_error": "In our tests on 28 metals, its plasma frequencies missed the measured ones by 13% in the median and were mostly too high, most of all in the magnets Fe and FeSn, at 1.7 and 2.6 times the measured."}, "notes": ["BoltzTraP2 interpolated the bands from 2136 irreducible k-points. The sums over the Fermi surface are at 300 K, without spin–orbit coupling. The plasma frequency is Drude's, unscreened. All electrons are taken to have one mean free path λ, which isn't calculated. Correlations that make electrons heavier are left out.", "The remaining notes are on the crystal's structure and ground state.", "r²SCAN puts grey tin, the reference for Sn, about 0.1 eV per atom too far below white tin, the metal (against the real difference in Mehl et al., arXiv:2010.07168). So a metal's formation energy can be about 0.1 eV too high for each Sn atom, as our fit to measured intermetallics also finds, with a wide scatter. That changes its energy above the hull only where elemental Sn is a competing phase."], "structure": {"cell": {"a": 5.704, "b": 4.57, "c": 8.049, "beta": 108.81}, "sites": [["Ag", "2m", 0.0503, 0, 0.792], ["Ag", "2m", 0.4053, 0, 0.1415], ["Ag", "2n", 0.2763, 0.5, 0.7233], ["Ag", "2n", 0.2796, 0.5, 0.3593], ["Zn", "2m", 0.2752, 0, 0.5352], ["Sn", "1b", 0, 0.5, 0]], "relaxed_in": "r²SCAN", "starting_structure": "a calculated one from the Alexandria database"}, "values": {"plasma_frequency_eV": 6.16, "rms_fermi_velocity_1e5_m_per_s": 9.77, "resistivity_times_mean_free_path_1e-16_ohm_m2": 13.3, "lowest_plasma_frequency_eV": 5.18, "highest_plasma_frequency_eV": 6.82, "resistivity_times_mean_free_path_along_best_axis_1e-16_ohm_m2": 11.5, "resistivity_times_mean_free_path_along_worst_axis_1e-16_ohm_m2": 17.9}, "ground_state": {"method": "r²SCAN", "program": "dft", "energy_above_hull_meV_per_atom": 76, "magnetic_order": "none"}, "notes_on_the_results": {"notes": ["The plasma frequency is 6.82 eV along b, 6.36 at 8° from c and 5.18 at 8° from the normal to the bc plane, with a root mean square of 6.16. On their own k-mesh, these sums have 0.27 states per eV and atom at the Fermi level.", "The resistivity times λ is 11.5 × 10⁻¹⁶ Ω m² along b, 12.1 at 7° from c and 17.9 at 7° from the normal to the bc plane, with a harmonic mean of 13.3."]}, "run_times": {"this_property": ["r²SCAN single point with band energies, 9 runs (11 atoms, 240 k-points): from 14 s (bands at 108 k-points) to 48 s (bands at 763 k-points) on 16 vCPUs (Intel Xeon), summing to 4.9 min.", "BoltzTraP2, band interpolation and Boltzmann transport, 4 runs (11 atoms, 5 bands): from 15 s (763 irreducible k-points) to 34 s (2,136 irreducible k-points) on 4 vCPUs (AMD EPYC), summing to 83 s.", "Together these used 84 vCPU-minutes."]}}